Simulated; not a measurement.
{"formula": "C14H15NO2S2", "space_group": "P2_1", "property": "band gap", "method": {"name": "HSE06, without phonons or spin–orbit coupling, but for the values that name the coupling", "program": "dft", "known_error": "In our tests on crystals of molecules or rare-gas atoms, HSE06's gap was 2 to 4.6 eV narrower than our G₀W₀'s and 3.8 narrower than one measured band gap, though 0.3 above one edge of absorption."}, "notes": ["Coordinates of k are in the reciprocal axes of the conventional cell."], "structure": {"cell": {"a": 9.423, "b": 8.167, "c": 9.517, "beta": 110.78}, "sites": [["C", "2a", 0.0808, 0, 0.1552], ["C", "2a", 0.0907, 0.7127, 0.2556], ["C", "2a", 0.1401, 0.2088, 0.5089], ["C", "2a", 0.1506, 0.147, 0.143], ["C", "2a", 0.1648, 0.8713, 0.242], ["C", "2a", 0.1703, 0.0502, 0.564], ["C", "2a", 0.2114, 0.3407, 0.5984], ["C", "2a", 0.2374, 0.8159, 0.9239], ["C", "2a", 0.2749, 0.0274, 0.7083], ["C", "2a", 0.3136, 0.3157, 0.744], ["C", "2a", 0.3053, 0.1657, 0.2186], ["C", "2a", 0.3211, 0.8933, 0.3171], ["C", "2a", 0.3474, 0.1579, 0.7997], ["C", "2a", 0.3913, 0.0397, 0.307], ["H", "2a", 0.0327, 0.2217, 0.7933], ["H", "2a", 0.0403, 0.4846, 0.9042], ["H", "2a", 0.0588, 0.2283, 0.3969], ["H", "2a", 0.0869, 0.247, 0.0744], ["H", "2a", 0.1159, 0.8386, 0.873], ["H", "2a", 0.1286, 0.6145, 0.1989], ["H", "2a", 0.1147, 0.9459, 0.4971], ["H", "2a", 0.1222, 0.6778, 0.3736], ["H", "2a", 0.1865, 0.4645, 0.5565], ["H", "2a", 0.2607, 0.6935, 0.9735], ["H", "2a", 0.2922, 0.9094, 1.007], ["H", "2a", 0.3665, 0.4189, 0.8148], ["H", "2a", 0.3881, 0.7942, 0.3847], ["H", "2a", 0.4273, 0.1383, 0.9127], ["H", "2a", 0.4876, 0.5554, 0.6341], ["O", "2a", 0.2297, 0.7149, 0.6579], ["O", "2a", 0.2761, 0.4573, 0.0974], ["N", "2a", 0.4838, 0.7941, 0.8652], ["S", "2a", 0.3123, 0.8254, 0.7788], ["S", "2a", 0.3929, 0.3599, 0.214]], "relaxed_in": "r²SCAN+rVV10", "starting_structure": "a measured one from the Crystallography Open Database"}, "values": {"band_gap_eV": 4.57, "gap_type": "indirect, but nearly direct", "valence_top_at": "zone-boundary point k = (0.5, 0, −0.5)", "conduction_bottom_at": "zone-boundary point k = (0, 0, 0.5)", "least_direct_gap_eV": 4.59, "least_direct_gap_at": "zone-boundary point k = (0, 0, 0.5)", "band_gap_with_spin_orbit_eV": 4.57}, "ground_state": {"method": "r²SCAN+rVV10", "program": "dft", "energy_above_hull_meV_per_atom": 241, "band_gap_eV": 3.61, "magnetic_order": "none"}, "notes_on_the_results": {"notes": ["Spin–orbit coupling doesn't change the gap in r²SCAN on this structure, and so is taken not to change HSE06's."]}, "run_times": {"this_property": ["HSE06 single point with band energies (68 atoms, 8 k-points, bands at 4 k-points): 26 s on 32 vCPUs (AMD EPYC).", "r²SCAN single point, 2 runs (68 atoms): 8 s (16 k-points) and 28 s (64 k-points) on 16 vCPUs (AMD EPYC).", "r²SCAN single point with band energies, 2 runs (68 atoms, 16 k-points): 25 s (bands at 44 k-points) and 44 s (bands at 68 k-points) on 16 vCPUs (AMD EPYC).", "r²SCAN+SOC single point with band energies (68 atoms, 16 k-points, with a search for the band edges over many further k-points): 2.4 min on 16 vCPUs (AMD EPYC).", "Together these used 80 vCPU-minutes.", "Of these, the runs added for a study of the band edges with spin–orbit coupling (methods run: r²SCAN, r²SCAN+SOC) used 66 vCPU-minutes.", "A calculation may also rest on runs that weren't added for it."]}}